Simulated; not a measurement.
{"formula": "KCN", "space_group": "R3m", "property": "refractive index and optical absorption", "method": {"name": "r²SCAN by independent particles, moved to HSE06's gap, without excitons, local fields, phonons or spin–orbit coupling", "program": "dft", "known_error": "In our tests on 54 crystals with direct gaps over 1.2 eV, it missed the refractive index measured below the gap by 3% on average, while Abbe numbers were about a quarter too high, and absorption near the edge was often only half the measured."}, "notes": ["Local fields, which are strong in a molecule or a molecular ion, would lower the index most along its bonds, and can halve the birefringence.", "The onsets share the error of HSE06's gap. In our tests on 19 crystals other than halides to which it gave over 6 eV, HSE06 missed the measured gap, mostly an edge of absorption, by 0.65 eV on average, and was usually too narrow.", "Coordinates of k are in the reciprocal axes of the conventional cell.", "The remaining notes are on the crystal's structure and ground state.", "The gap in r²SCAN is typically 20 to 30% too narrow, by our tests."], "structure": {"cell": {"a": 5.321, "c": 7.08}, "sites": [["K", "3a", 0, 0, 0], ["C", "3a", 0, 0, 0.4315], ["N", "3a", 0, 0, 0.5967]], "relaxed_in": "r²SCAN", "starting_structure": "a calculated one from the Materials Project"}, "values": {"refractive_index_at_long_wavelengths": 1.55, "electronic_permittivity": 2.39, "refractive_index_at_589_nm": 1.56, "refractive_index_at_589_nm_by_polarisation": {"across c": 1.49, "along c": 1.69}, "birefringence_at_long_wavelengths": 0.19, "birefringence_at_589_nm": 0.2, "abbe_number": 53, "onset_of_direct_absorption_at_1_per_μm_eV": 7.25, "onset_above_band_gap_eV": 0.55, "onset_of_direct_absorption_at_10_per_μm_eV": 7.62, "direct_absorption_at_589_nm_per_μm": 0, "efficiency_of_an_ideal_solar_cell_0.5_μm_thick_by_direct_absorption_percent": 0.0}, "measured": ["Measured on KCN (Fm-3m): refractive index 1.41 (single crystal, at 589 nm, 298 K).", "Measured on KCN (cubic, Fm-3m): refractive index 1.41 (at 589 nm)."], "ground_state": {"method": "r²SCAN", "program": "dft", "energy_above_hull_meV_per_atom": 150, "magnetic_order": "none"}, "notes_on_the_results": {"notes": ["Every transition is moved up by 1.12 eV, which makes the least direct gap 7.25 eV, as in HSE06. The band gap in HSE06 is 6.71 eV, and without phonons nothing is absorbed between the two.", "The transition across r²SCAN's least direct gap, at the zone-boundary point k = (0, 0.5, 1), is weak: its Kane energy 2|p|²/m is 0.30 eV, as a mean over polarisations (0.41 across c and 0.06 along c). The first transition at that point whose mean Kane energy is 1 eV or more lies 0.98 eV higher.", "The polarisations' onsets lie close together: their spread, from where one reaches 1 per μm to where all do, is 0.04 eV.", "Up to 14 eV, the mean ε₂, smoothed by 0.1 eV, has peaks of 4.6 at 8.7 eV, 2.8 at 10.5 eV, 3.1 at 11.4 eV and 2.8 at 12.4 eV.", "The remaining notes are on the crystal's structure and ground state.", "The crystal's relaxation began in space group Cm with 3 atoms in the primitive cell, and ended within 0.03 Å of the higher symmetry of space group R3m.", "Another structure of this formula, one from the Materials Project in space group Cc, lies 27 meV per atom below the crystal."]}, "run_times": {"this_property": ["HSE06 single point with band energies (3 atoms, 108 k-points, bands at 1 k-point): 5 s on 16 vCPUs (AMD EPYC).", "r²SCAN single point with independent-particle optics (3 atoms, 288 k-points, 144-point k-mesh for the optics, 22 bands, k·p interpolation between the k-points): 15 s on 4 vCPUs (AMD EPYC).", "r²SCAN single point with independent-particle optics (3 atoms, 288 k-points, 1 k-point for the optics, 9 empty bands): 6 s on 4 vCPUs (AMD EPYC).", "Together these used 2.7 vCPU-minutes."]}}